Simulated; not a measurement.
{"property": "binding of a point defect to a dislocation", "host": "GaAs", "host_structure": "zinc-blende", "dislocation": "Lomer edge dislocation", "burgers_vector": "1/2⟨110⟩, 4.01 Å long", "line": "⟨110⟩", "glide_plane": "{001}", "core": "As core", "form": "5/7 ring (rings as seen along the line)", "defect": "Ga in place of As", "series": ["Substitutes for As, and its vacancy, at the Lomer edge dislocation (As core) in GaAs, by defect", "Ga in place of As at the dislocations of GaAs, by dislocation"], "definition": "The defect's energy in the perfect crystal less that at its best place found at the core, each over the same cell without it, so that a positive value means attraction. The defect is defined by the atoms added and removed, and may take any shape. The main value has the Fermi level 47% of the way up each method's own gap, which is about as near to the middle as the clean cores stay neutral in HSE06, and on each side the charge that HSE06 makes stable there, among those found. The cores' own bands keep their filling.", "cell": "A periodic cell of 560 atoms, 16.0 Å long along the line, has two straight dislocations of opposite sign. Each lies 20 Å from the nearest other, and the cell was strained to cancel its mean stress, except along the line. The two cores are chemically unlike, and can carry opposite charges, which shifts each one's electrostatic potential. One dislocation takes the defect.", "method": "Plane-wave PAW DFT in our DFT code, at 0 K, with no vibrations or spin–orbit coupling. Every run has a cutoff of 330 eV (the middle of its fade, and below the program's default for many elements), with our DFT code's larger frozen core for As, and Gaussian smearing of 0.01 eV. r²SCAN relaxed the structures, at its own lattice. The values in HSE06 and a dielectric-dependent r²SCAN hybrid (8.6% exact exchange, which is 1/ε∞ in r²SCAN) are single points on those. Each supercell's energy follows our DFT code's search for lower electronic states, magnetic ones included. The reference is a perfect supercell of 576 atoms with the same length along the line. Forces are under 0.02 eV/Å, at the k-point (¼, ¼, ¼). Charged cells have Kumagai and Oba's correction, with r²SCAN's static permittivity (a mean of 13.7), and the two cells are aligned by the potential at the atoms farthest from the cores. A charge counts only where our own test finds its carriers bound to the defect, and not spread through the cell or along a core. A carrier that only a hybrid's own relaxation would trap is missed.", "search": "At the core the learned potential PET-MAD made 56 relaxations, from unlike sites and from random leaps. At each charge of the main search another learned potential relaxed 36 starts. DFT relaxed 32 structures: the lowest of those and some sites picked for their strain or bonding, and at other charges its own lowest and some with a bond opened. The perfect crystal was searched likewise, with 15 in DFT.", "known_errors": "This kind of calculation missed its small check against measurements. In Si, r²SCAN binds neutral O 44% and neutral B 90% more strongly than measured, and neutral Au 53% more weakly, though measurements average over sites. A weaker check of sites, mostly against images of nitride alloys, passed with 9 of 10: in eight cases in GaN, AlN and diamond (four from one experiment) r²SCAN puts the solute on the observed side of the core, as its size alone would, and in GaN it picks the dislocation that gathers more Al, but not the one that gathers more Mg. Binding energies in other hosts, and the charge levels, are unchecked. In 15 repeats, a cell with 1.8 times the atoms changed r²SCAN's binding by 0.025 eV (3%) on average, and by up to 0.08 eV (20%) for a charged dopant in GaAs. In 5, a longer line changed it by 0.016 eV (1%) on average. In 29 random cases, two searches from different seeds, one twice as wide and neither with exchanges of atoms, gave main values within 0.05 eV in 25. For a vacancy and an interstitial in SiC they differed by 0.6 and 0.7 eV (19 and 66%). In 6 cases the energy at some charge differed by over 0.1 eV, so the other charges and the levels are less sure. On 67 bindings in 14 semiconductors, r²SCAN in VASP differed by 0.024 eV (2%) on average, and at most by 0.18 eV (43%), for Cu in InP. That leaves out five in which VASP ended in another spin state, and those in which it gave no value. In 58 tests of r²SCAN, PBEsol and RPBE on small cells, these settings gave forces within 0.5% of those at 600 eV with the default cores.", "doubts": ["A charged defect's binding here includes the electrostatic potential of a charged line, which depends on the distance to the other core, and in a real crystal on its screening.", "Some of these results are doubtful; see the notes after them."], "charge": {"at_the_core": -2, "in_the_perfect_crystal": -1}, "binding_energy_eV": {"r²SCAN": 1.43, "HSE06": 1.49, "dielectric-dependent r²SCAN hybrid": 1.49}, "by_charge": {"+2": {"r²SCAN at the core": "leaves holes in a band", "r²SCAN in the perfect crystal": "4 Ga at 2.40–2.53 Å, 0.0 μB, and metastable, as freeing carriers to a band gains 0.10 eV"}, "+1": {"r²SCAN at the core": "not calculated", "r²SCAN in the perfect crystal": "4 Ga at 2.42–2.57 Å, 1.0 μB"}, "0": {"r²SCAN at the core": "4 Ga at 2.44–2.53 Å, 0.0 μB", "r²SCAN in the perfect crystal": "4 Ga at 2.40–2.49 Å, 0.0 μB"}, "−1": {"r²SCAN at the core": "4 Ga at 2.43–2.50 Å, 1.0 μB", "r²SCAN in the perfect crystal": "4 Ga at 2.38–2.52 Å, 1.0 μB", "binding_eV": {"r²SCAN": 0.95}}, "−2": {"r²SCAN at the core": "4 Ga at 2.42–2.45 Å, 0.0 μB", "r²SCAN in the perfect crystal": "4 Ga at 2.36 Å, 0.0 μB", "binding_eV": {"r²SCAN": 1.5, "HSE06": 1.58}}}, "charge_levels": {"about": "Transitions between the charges that count, in eV above the perfect crystal's valence edge, so with no shallow, hydrogen-like ones. HSE06 has only the charges that r²SCAN makes stable in or near its gap, at the core or in the crystal. The core's are given only within the window in which the clean core stays neutral, as judged by the clean array's bands and by opening a bond to trap two carriers.", "r²SCAN": {"crystal's_gap": 0.96, "in_the_perfect_crystal": {"+1/0": 0.05, "0/−1": 0.21, "−1/−2": 0.52}, "window": [0.24, 0.37], "at_the_core": "none found", "binding_eV_with_the_Fermi_level_at_the_window's_ends": [1.22, 1.35]}, "HSE06": {"crystal's_gap": 1.36, "in_the_perfect_crystal": {"+1/0": 0.13, "0/−1": 0.33, "−1/−2": 0.73}, "window": [0.28, 0.69], "at_the_core": "none found", "binding_eV_with_the_Fermi_level_at_the_window's_ends": [1.08, 1.54]}}, "by_place": {"about": "r²SCAN's binding at each unlike place that it relaxed, with the charge 0 there and in the perfect crystal. It leaves out 6 where the defect didn't hold that charge or the other dislocation changed, which may be lower. ", "columns": ["x from the core's middle (Å)", "y", "the clean site's volume (% over the crystal's)", "nearest atoms", "binding (eV)"], "rows": [[-4.8, 0.9, 3.1, "4 Ga at 2.44–2.53 Å"], [0.4, -4.5, 9.0, "3 Ga at 2.43–2.47 Å", 0.6], [0.0, 4.6, -10.4, "4 Ga at 2.32–2.48 Å", 0.54], [-10.1, -7.7, -0.1, "4 Ga at 2.38–2.54 Å", 0.24, "between the dislocations"]]}, "structures_in_r²SCAN": {"about": "Of the main states. Atoms are given in Å from the guest, with z along the line, and at the core y normal to {001}. The crystal's nearest neighbours are 2.45 Å apart. A Löwdin charge depends on its basis, and suits only a comparison of the two places.", "clean_core": {"period_ang": 4.01, "in_8.02_ang_of_line": {"rings_of_3_4_5_or_7_atoms": {"5": 4, "7": 4}, "atoms_without_their_four_usual_neighbours": {"As bonded to 1 As and 3 Ga": 4}}, "shortest_and_longest_bonds_ang": {"Ga–As": [2.36, 2.66], "As–As": [2.49, 2.49]}, "least_and_greatest_bond_angle_deg": [93, 127]}, "at_the_core": {"ang_from_the_core's_middle": 4.8, "side": "away from the extra half-plane (stretched)", "clean_site's_Voronoi_volume_percent_over_the_crystal's": 9.0, "clean_site's_neighbours": {"Ga": 4}, "electron's_potential_energy_at_the_clean_site_over_the_far_atoms'_eV": -0.5, "nearest_atoms": "4 Ga at 2.42–2.45 Å", "ang_off_its_site": 0.04, "host_atoms_that_moved_over_0.3_bonds": 0, "Lowdin_charge_e": -0.28, "moment_added_to_the_cell_muB": 0.0, "charge_correction_eV": 0.2, "atoms": ["Ga 0.00 0.00 0.00", "Ga 0.00 1.48 -1.92", "Ga 0.00 1.48 1.92", "Ga -2.00 -1.42 0.00", "Ga 2.00 -1.42 0.00", "As 0.00 0.05 -4.01", "As 0.00 0.05 4.01", "As 2.03 -2.99 1.99", "As -2.03 -2.99 -1.99", "As -2.03 -2.99 1.99", "As 2.03 -2.99 -1.99", "As 4.20 -0.09 0.00", "As -4.20 -0.09 0.00", "As -2.33 2.88 -2.02", "As 2.33 2.89 2.02", "As -2.33 2.88 2.02", "As 2.33 2.88 -2.02"]}, "in_the_perfect_crystal": {"nearest_atoms": "4 Ga at 2.38–2.52 Å", "ang_off_its_site": 0.07, "host_atoms_that_moved_over_0.3_bonds": 0, "Lowdin_charge_e": -0.25, "moment_added_to_the_cell_muB": 1.0, "guest's_Hirshfeld_moment_muB": 0.2, "charge_correction_eV": 0.05, "atoms": ["Ga 0.00 0.00 0.00", "Ga -1.19 0.84 1.88", "Ga 2.22 0.85 -0.11", "Ga -0.08 -2.38 -0.13", "Ga -1.19 0.81 -2.07", "As 1.10 -3.25 1.90", "As 3.44 0.04 1.91", "As -0.06 0.03 3.94", "As -1.18 3.28 -2.04", "As -1.20 3.30 1.99", "As -3.52 0.03 1.99", "As 3.48 0.03 -2.06", "As 2.32 3.31 -0.05", "As 1.13 -3.30 -2.07", "As -2.36 -3.30 -0.06", "As -3.51 0.00 -2.04", "As -0.01 0.00 -4.06"]}}, "notes_on_the_results": {"doubts": ["In r²SCAN the clean cell would itself take up charge at that Fermi level, so the neutral line isn't the true reference there.", "So whatever happens over about 5 Å from a core may owe more to the cell than to a lone dislocation."]}, "run_times": ["r²SCAN relaxation of the host alone in the dipole's cell, with a search for lower electronic states, in our DFT code (560 atoms): 49 s on one H200.", "a search of a defect's sites and shapes, with the learned potential PET-MAD, 2 runs (560 to 576 atoms): 258 to 379 s each on 16 vCPUs (AMD EPYC).", "r²SCAN relaxation of the defect in the dipole's cell, with a search for lower electronic states, in our DFT code, 32 runs (560 atoms): 46 to 275 s each on one H100.", "relaxations with a learned potential, and not DFT, 9 runs (560 to 576 atoms): 3 to 11 s each on one shared H100.", "HSE06 single point of the defect in the dipole's cell, with a search for lower electronic states, in our DFT code, 2 runs (560 atoms): 91 to 109 s each on one H100.", "HSE06 single point of the host alone in the dipole's cell, with a search for lower electronic states, in our DFT code (560 atoms): 83 s on one H200.", "r²SCAN relaxation of carriers that the clean core traps, in the dipole's cell, with a search for lower electronic states, in our DFT code (560 atoms): 52 s on one H100.", "r²SCAN relaxation of carriers that the clean core traps, in the dipole's cell, with a search for lower electronic states, in our DFT code (560 atoms): 59 s on one H200.", "dielectric-dependent r²SCAN hybrid single point of the defect in the dipole's cell, with a search for lower electronic states, in our DFT code (560 atoms): 116 s on one H100.", "dielectric-dependent r²SCAN hybrid single point of the host alone in the dipole's cell, with a search for lower electronic states, in our DFT code (560 atoms): 116 s on one H200.", "r²SCAN relaxation of the host alone in the perfect supercell, with a search for lower electronic states, in our DFT code (576 atoms): 41 s on one H100.", "r²SCAN relaxation of the defect in the perfect supercell, with a search for lower electronic states, in our DFT code, 9 runs (576 atoms): 51 to 236 s each on one H200.", "r²SCAN relaxation of the defect in the perfect supercell, with a search for lower electronic states, in our DFT code, 6 runs (576 atoms): 48 to 174 s each on one H100.", "HSE06 single point of the defect in the perfect supercell, with a search for lower electronic states, in our DFT code, 4 runs (576 atoms): 88 to 1,352 s each on one H200.", "HSE06 single point of the host alone in the perfect supercell, with a search for lower electronic states, in our DFT code (576 atoms): 87 s on one H200.", "HSE06 single point of the defect in the perfect supercell, with a search for lower electronic states, in our DFT code (576 atoms): 174 s on one H100.", "dielectric-dependent r²SCAN hybrid single point of the defect in the perfect supercell, with a search for lower electronic states, in our DFT code (576 atoms): 130 s on one H200.", "dielectric-dependent r²SCAN hybrid single point of the host alone in the perfect supercell, with a search for lower electronic states, in our DFT code (576 atoms): 114 s on one H200."]}